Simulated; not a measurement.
{"title": "Selective deposition: a molecule's loss from a full layer of SiPh(OMe)₃ [trimethoxy(phenyl)silane] on amorphous Al₂O₃ with 7.2 OH per nm², by heat", "notation": "A star marks what is bound to the surface. Where an atom or a bond is called the face's, it may be the layer's.", "scope": "Only a few sorts of loss were searched, and “the by-product” is whatever leaves the layer. The molecule's going back as it came isn't among them. A step that takes a proton of the face's was tried only for a molecule with one nearby. No other isomer of what leaves was searched.", "series": [{"series": "Selective deposition: a molecule's loss from a layer of SiPh(OMe)₃ [trimethoxy(phenyl)silane] on each surface, by heat", "what_changes": "the surface"}, {"series": "Selective deposition: a molecule's loss from a layer of each inhibitor on amorphous Al₂O₃ with 7.2 OH per nm², by heat", "what_changes": "the inhibitor"}], "method": {"slab": "The slab was cut from a glass that the learned potential PET-MAD-S 1.6 quenched from the melt, and that r²SCAN+rVV10 relaxed to zero stress. Its lower part is held, and carries three split water molecules. That potential placed the water, and annealed the slab, and r²SCAN+rVV10 then chose among several forms. It carries a layer of SiC₈H₁₁O₂ from SiPh(OMe)₃, held by Si–O bonds, in place of some of the face's H (SiPh(OMe)₃ + H* → SiC₈H₁₁O₂* + CH₄O), with 2 in the cell, or 1.8 per nm². Learned potentials proposed that packing, and it's full by our own criterion. For each sort of loss up to three molecules were tried, from the half that the potential finds better held (or the nearest pairs, for a disulfide), and the easiest is given. A weaker one may go sooner, and the last ones later. For this record DFT relaxed all but the 52 held atoms of the slab's 153 (Al₃₆Si₂C₁₆H₃₄O₆₅), in a periodic cell of 10.36 by 10.70 Å at 90° (1.11 nm²) that is 32.5 Å high.", "dft": "Plane-wave PAW DFT, with a cutoff of 540 eV (around which the plane waves fade out), the Γ point alone, Gaussian smearing of 0.01 eV and a dipole correction. Each gas is one molecule in a box, at the same cutoff. Structures were converged on r²SCAN+rVV10's own forces, to 0.03 eV/Å unless a doubt says otherwise, by our optimiser, in which a learned potential only chooses the next point. Each energy is then a single point with a search for lower electronic states, magnetic ones included. The values in HSE06-D3(BJ), optB88-vdW, rev-vdW-DF2 and ωB97M-V are such single points on r²SCAN+rVV10's structures, and not those methods' own minima or saddles.", "search_for_reactions": "The sorts of reaction were chosen by rule, from the molecule's groups and the face's sites. Each was searched with the potential PET-MAD (PET-MAD-S 1.6, learned from r²SCAN without spin), with D3(BJ) added, from many conformers at a few sites of each kind, by climbing from half-made bonds and by driving them. DFT followed the likeliest paths of the likeliest sorts, going by their tops and by how firmly their products are held. A product is its own path's, and a lower one may lie at another site. A saddle has a negative curvature in DFT, and was followed down on both sides. No barrier was searched for between the layer and a path's own start. A lower path, or another reaction altogether, may exist.", "warnings": "The optimiser's points go through the program's interface for dynamics, which can warn of a trajectory's energy whenever the search jumps to an unrelated structure. A real change of electronic state at a given structure shows against its single point, and is then listed as a doubt.", "states": "All of these are r²SCAN+rVV10's, unless a key names another method. An atom's number is its place in the cell, and a bonded neighbour is any atom within about 1.3 times the sum of the covalent radii, which at a saddle can be a mere contact. Energies count from the surface before the step, with any arriving gas far away. An imaginary wavenumber is from DFT's curvature along a direction that the optimiser's model gave, so its size is a lower limit. A slab's gap and edges are those of the whole thin slab at its k-points, surface states and underside included, so they aren't the material's own. Where a molecule has no bound empty level, its LUMO is a state of its box. The dipole is the whole cell's, and is positive where its positive end is on top. Lists of vibrations hold the other atoms still, and so can give a smaller imaginary one. Positions are those of the molecule and the atoms that hold it, with the vacuum along +z."}, "known_errors": ["This method's transition states missed our check against measurements: r²SCAN+rVV10 put 18 of 19, mostly of small molecules on silicon and metals, lower against the gas than experiments do, and was off by 0.38 eV on average (76% of their mean size, or 3.7 decades in a rate at 250 °C), and rev-vdW-DF2 by 0.30 eV (59%). A second check judged r²SCAN+rVV10's mean errors by pass marks that we fixed beforehand. Its measurements are mostly of small molecules, and its desorptions mostly of weakly bound ones, near 200 K. The 55 free-energy barriers to desorption from metals were 22% off, mostly too high, which passes, but is no better than guessing one value for all (rev-vdW-DF2 was 30% off, mostly too low, and misses). Without Au and Ag r²SCAN+rVV10's error is 32%, which would miss. The 31 on bare oxides and graphite were 18% off, which passes (rev-vdW-DF2 was 29% off, and misses). The 20 prefactors of desorption were 1.5 decades off, mostly too high, which only just passes, but is no better than guessing one value for all. The 16 free-energy barriers to a first reaction on metals were 26% off, mostly too low, which misses (rev-vdW-DF2 was 26% off, mostly too low, and misses). The 14 free-energy barriers to a layer's decomposition on metals were 51% off, mostly too high, which misses, and is no better than guessing one value for all (rev-vdW-DF2 was 50% off, and misses). The worst was four times too high, in a perfect layer that left its fragments no free site, and 3 more layers gave no value. The 10 chances that a precursor reacts at a collision were 4.2 decades off, too high in 8, which misses, and is no better than guessing one value for all (rev-vdW-DF2 was 4.0 decades off, too high in 8, and misses). About half of those references are our estimates from the dose that saturates a face, whereas the calculation is for its best site. The 12 chances that H₂ or CH₄ reacts at a collision with a metal were 1.6 decades off, too high in 12, which passes (rev-vdW-DF2 was 1.0 decades off, too high in 10, and passes). The 43 full layers' densities were 27% off, which misses. On metals the outcome was right for 42 of 43 molecules that react on heating, and 18 of 27 that leave whole, which misses. Another 5 of its slowest cases hadn't ended. No rate was checked for a precursor of Mo, Ru or Hf, on a native oxide, or for any precursor on a layer.", "Outside the rates, energies are electronic ones, extrapolated to no smearing, with no zero-point, thermal or entropy terms and no spin–orbit coupling. They hold for this slab and coverage, and the slab's size wasn't varied for this case.", "The layer is one small, perfect patch, and its neighbours' rearranging adds noise to every energy. A molecule beside a gap, a step or an earlier loss may go much sooner. One that has made further bonds to the face or to its neighbours, which this layer leaves out, may go much later.", "These are calculated steps on ideal slabs, and no forecast of whether or where a film grows, even where the methods agree. A rule that we built on such steps called 22 of 50 published cases of selective deposition rightly (44%), where always saying “no selectivity” gets 25.", "The Al₂O₃ slab isn't in its lowest form. The values here count from the slab as it was prepared, unless they say otherwise."], "doubts": ["This is one patch of 1.1 nm² of one glass, whose sites differ from each other and from other patches'."], "reactions": [{"sort": "leaving with a proton of the face's", "equation": "C₈H₁₁O₃Si* + H* → C₈H₁₂O₃Si", "reacting_bonds": {"where_the_path's_search_began": "with the proton of an OH bonded to two Al, for the first molecule that was tried", "bonds_to_form": ["H109–O108"], "bonds_to_break": ["O85–H109"], "bonds_free_to_break_or_stay": ["O108–Al73"]}, "outcome": "One saddle was found on the path.", "values": [{"quantity": "energy of the highest saddle, from the surface before it", "eV": {"r²SCAN+rVV10": 0.64, "HSE06-D3(BJ)": 0.68, "optB88-vdW": 0.58, "rev-vdW-DF2": 0.56, "ωB97M-V": 0.71}, "agreement": "The slab's 5 methods with dispersion agree on the sign, and span 0.15 eV, or 23% of r²SCAN+rVV10's value."}, {"quantity": "reaction energy with all the products on the surface, from the surface before it", "eV": {"r²SCAN+rVV10": 0.64, "HSE06-D3(BJ)": 0.67, "optB88-vdW": 0.55, "rev-vdW-DF2": 0.54, "ωB97M-V": 0.66}, "agreement": "The slab's 5 methods with dispersion agree on the sign, and span 0.13 eV, or 20% of r²SCAN+rVV10's value."}, {"quantity": "reaction energy with the by-product in the gas, from the surface before it", "eV": {"r²SCAN+rVV10": 2.05, "HSE06-D3(BJ)": 2.21, "optB88-vdW": 2.18, "rev-vdW-DF2": 1.8, "ωB97M-V": 2.11}, "agreement": "The slab's 5 methods with dispersion agree on the sign, and span 0.41 eV, or 20% of r²SCAN+rVV10's value."}, {"quantity": "desorption energy of the by-product, which includes the surface's relaxation afterwards, with no barrier searched for", "eV": {"r²SCAN+rVV10": 1.42, "HSE06-D3(BJ)": 1.54, "optB88-vdW": 1.63, "rev-vdW-DF2": 1.26, "ωB97M-V": 1.45}, "agreement": "The slab's 5 methods with dispersion agree on the sign, and span 0.37 eV, or 26% of r²SCAN+rVV10's value."}], "states": [{"state": "the path's start", "is": "a minimum", "energy_eV": 0.0, "lengths_Å": {"H109–O108": 2.13, "O85–H109": 0.97, "O108–Al73": 1.78}}, {"state": "the saddle", "is": "a saddle", "energy_eV": 0.64, "lengths_Å": {"H109–O108": 1.1, "O85–H109": 1.36, "O108–Al73": 2.03}, "angles_deg": {"O85–H109–O108": 139, "Al73–O108–H109": 71}, "imaginary_wavenumber_per_cm": 228, "bonded_neighbours_Å": {"Al73": "O85 1.81, O57 1.84, O76 1.86, O82 1.86, O108 2.03, H109 1.98", "O85": "Al83 1.76, Al73 1.81", "O108": "H109 1.10, Si110 1.64, Al73 2.03", "H109": "O108 1.10, Al73 1.98"}, "bader_charges_e": {"Al73": 2.59, "O85": -1.63, "O108": -1.56, "H109": 0.64}, "gap_eV": {"r²SCAN+rVV10": 4.5, "HSE06-D3(BJ)": 5.26}, "dipole_e_Å": 0.03, "other_bonds_since_the_reactants": "O74–Al83 parted"}, {"state": "the path's end", "is": "a minimum", "energy_eV": 0.64, "lengths_Å": {"H109–O108": 1.02, "O85–H109": 1.55, "O108–Al73": 2.14}, "bonded_neighbours_Å": {"Al73": "O85 1.78, O57 1.84, O82 1.86, O76 1.86, O108 2.14", "O85": "Al83 1.75, Al73 1.78", "O108": "H109 1.02, Si110 1.65, Al73 2.14", "H109": "O108 1.02"}, "bader_charges_e": {"Al73": 2.59, "O85": -1.66, "O108": -1.53, "H109": 0.64}, "gap_eV": {"r²SCAN+rVV10": 4.59, "HSE06-D3(BJ)": 5.36}, "dipole_e_Å": 0.1, "other_bonds_since_the_reactants": "O74–Al83 parted"}, {"state": "the surface after the step", "is": "a minimum", "bonded_neighbours_Å": {"Al73": "O85 1.71, O57 1.79, O76 1.84, O82 1.86", "O85": "Al73 1.71, Al83 1.74"}, "bader_charges_e": {"Al73": 2.58, "O85": -1.69}, "gap_eV": {"r²SCAN+rVV10": 4.39, "HSE06-D3(BJ)": 5.14}, "band_edges_from_the_vacuum_eV": {"r²SCAN+rVV10": {"highest_filled": -6.62, "lowest_empty": -2.23}, "HSE06-D3(BJ)": {"highest_filled": -7.14, "lowest_empty": -2.0}}, "dipole_e_Å": -0.27, "other_bonds_since_the_reactants": "O74–Al83 parted"}, {"state": "the leaving gas", "is": "a molecule of SiC₈H₁₂O₃", "lengths_Å": {"H109–O108": 0.96}, "bonded_neighbours_Å": {"O108": "H109 0.96, Si110 1.63", "H109": "O108 0.96"}, "bader_charges_e": {"O108": -1.43, "H109": 0.6}, "homo_lumo_gap_eV": {"r²SCAN+rVV10": 5.15, "HSE06-D3(BJ)": 5.89}}], "vibrations_at_its_top": {"method": "r²SCAN+rVV10, harmonic, with imaginary wavenumbers written as negative", "moving_atoms": "C8H13AlO4Si", "zero_point_energy_less_the_reactants_eV": -0.09, "wavenumbers_per_cm": [3528, 3178, 3171, 3146, 3138, 3134, 3104, 3095, 3084, 3072, 3010, 2996, 1968, 1620, 1594, 1511, 1508, 1502, 1500, 1491, 1480, 1474, 1453, 1358, 1321, 1246, 1215, 1209, 1208, 1193, 1183, 1179, 1140, 1126, 1095, 1094, 1058, 1047, 1026, 1013, 999, 965, 948, 938, 877, 824, 781, 766, 759, 727, 673, 630, 531, 494, 468, 456, 423, 412, 403, 372, 365, 340, 302, 273, 253, 224, 209, 173, 157, 146, 135, 121, 104, 96, 84, 77, 69, 56, 47, 40, -160]}, "positions_Å": {"the saddle": "O57 2.72 8.52 13.00; Al73 2.80 8.32 14.83; O76 3.48 6.59 14.87; O82 1.01 8.04 15.26; Al83 5.02 10.81 14.27; O85 3.74 9.86 15.00; O108 3.18 8.56 16.82; H109 3.66 9.38 16.27; Si110 2.62 9.10 18.26; C111 4.59 10.84 19.27; C112 5.36 12.00 19.28; C113 4.97 13.09 18.50; C114 3.82 13.02 17.72; C115 3.06 11.86 17.72; C116 3.43 10.75 18.49; H117 4.90 10.00 19.88; H118 6.25 12.07 19.89; H119 5.57 14.00 18.52; H120 3.51 13.86 17.11; H121 2.16 11.82 17.12; C122 4.01 7.07 19.45; O123 3.00 8.07 19.46; H124 3.59 6.13 19.81; H125 4.83 7.38 20.11; H126 4.41 6.91 18.44; C127 0.14 9.14 19.28; O128 0.98 9.11 18.11; H129 0.63 8.67 20.12; H130 -0.11 10.18 19.51; H131 -0.77 8.59 19.05", "the surface after the step": "O57 2.77 8.54 12.90; Al73 2.86 8.35 14.68; O76 3.51 6.64 14.89; O82 1.12 8.11 15.29; Al83 4.93 10.75 14.38; O85 3.69 9.78 15.11"}}, {"sort": "loss of its tail with a proton of the face's", "equation": "C₈H₁₁O₂Si* + H* → C₆H₆ + C₂H₆O₂Si*", "reacting_bonds": {"where_the_path's_search_began": "with the proton of an OH bonded to two Al, for the first molecule that was tried", "bonds_to_form": ["H109–C116"], "bonds_to_break": ["Si110–C116", "O85–H109"], "pairs_that_the_search_drew_together": ["Si110–O85"]}, "outcome": "One saddle was found on the path.", "values": [{"quantity": "energy of the highest saddle, from the surface before it", "eV": {"r²SCAN+rVV10": 1.45, "HSE06-D3(BJ)": 1.64, "optB88-vdW": 1.33, "rev-vdW-DF2": 1.4, "ωB97M-V": 1.44}, "agreement": "The slab's 5 methods with dispersion agree on the sign, and span 0.31 eV, or 21% of r²SCAN+rVV10's value."}, {"quantity": "energy of the path's last minimum, from the surface before it. It lies near or above the products apart, and no barrier between the two is known", "eV": {"r²SCAN+rVV10": 1.38, "HSE06-D3(BJ)": 1.58, "optB88-vdW": 1.26, "rev-vdW-DF2": 1.34, "ωB97M-V": 1.39}, "agreement": "The slab's 5 methods with dispersion agree on the sign, and span 0.32 eV, or 23% of r²SCAN+rVV10's value."}, {"quantity": "reaction energy with the by-product in the gas, from the surface before it", "eV": {"r²SCAN+rVV10": 1.32, "HSE06-D3(BJ)": 1.46, "optB88-vdW": 1.47, "rev-vdW-DF2": 1.33, "ωB97M-V": 1.38}, "agreement": "The slab's 5 methods with dispersion agree on the sign, and span 0.15 eV, or 11% of r²SCAN+rVV10's value."}], "states": [{"state": "the saddle", "is": "a saddle", "energy_eV": 1.45, "lengths_Å": {"H109–C116": 1.09, "Si110–C116": 2.45, "O85–H109": 2.12, "Si110–O85": 3.34}, "angles_deg": {"Si110–C116–H109": 88, "O85–H109–C116": 130}, "imaginary_wavenumber_per_cm": 100, "bonded_neighbours_Å": {"O85": "Al83 1.74, Al73 1.79, Al55 2.24", "H109": "C116 1.09", "Si110": "O108 1.55, O123 1.62, O128 1.63, C111 2.29", "C116": "H109 1.09, C115 1.40, C111 1.41"}, "bader_charges_e": {"O85": -1.69, "H109": 0.13, "Si110": 3.17, "C116": -0.12}, "gap_eV": {"r²SCAN+rVV10": 2.96, "HSE06-D3(BJ)": 4.13}, "dipole_e_Å": 0.54, "other_bonds_since_the_reactants": "Si110–C111 formed, and O74–Al83 parted"}, {"state": "the path's end", "is": "a minimum", "energy_eV": 1.38, "lengths_Å": {"H109–C116": 1.08, "Si110–C116": 2.75, "O85–H109": 2.19, "Si110–O85": 3.35}, "bonded_neighbours_Å": {"O85": "Al83 1.74, Al73 1.78, Al55 2.34", "H109": "C116 1.08", "Si110": "O108 1.55, O123 1.62, O128 1.62, C111 2.11", "C116": "H109 1.08, C115 1.38, C111 1.42"}, "bader_charges_e": {"O85": -1.69, "H109": 0.12, "Si110": 3.2, "C116": -0.02}, "gap_eV": {"r²SCAN+rVV10": 2.33, "HSE06-D3(BJ)": 3.48}, "dipole_e_Å": 0.52, "other_bonds_since_the_reactants": "Si110–C111 formed, and O74–Al83 parted"}, {"state": "the surface after the step", "is": "a minimum", "lengths_Å": {"Si110–O85": 3.51}, "bonded_neighbours_Å": {"O85": "Al83 1.73, Al73 1.74, Al55 2.18", "Si110": "O108 1.58, O123 1.61, O128 1.62, O82 1.71"}, "bader_charges_e": {"O85": -1.7, "Si110": 3.32}, "gap_eV": {"r²SCAN+rVV10": 4.13, "HSE06-D3(BJ)": 4.89}, "band_edges_from_the_vacuum_eV": {"r²SCAN+rVV10": {"highest_filled": -6.67, "lowest_empty": -2.54}, "HSE06-D3(BJ)": {"highest_filled": -7.19, "lowest_empty": -2.3}}, "dipole_e_Å": -0.44, "other_bonds_since_the_reactants": "Al55–O85 and O82–Si110 formed, and Al73–O82 and O74–Al83 parted"}]}], "rates": {"about": "Rates are by transition-state theory, from each named method's energies on r²SCAN+rVV10's structures, with a value for each temperature. The spread is the range of the methods' logarithms. rev-vdW-DF2 and optB88-vdW are close kin, so their agreement shows little. Gases are ideal, with their translation, rigid rotation, symmetry number and spin. Calculated vibrations are r²SCAN+rVV10's harmonic ones, of the whole molecule and of the surface's light atoms that it engages. A small imaginary one counts as real, and any under 50 cm⁻¹ is raised to that. Estimated vibrations come from a rule of ours, which turns a gas's rigid motions into soft vibrations and is fitted to calculated ones, so their prefactors are only typical ones. On 919 calculated states, most of them outside that fit, it misses the free energy's thermal part by 12% on average (about 13-fold in a rate at 280 °C), and by far more with bulky ligands, so it's shifted to match a like calculated state where there is one. Every site is taken to cover 0.2 nm², to match the calculated one, to ignore its neighbours and to trap each molecule that strikes it while it's empty. Desorption follows from that by detailed balance. “At once” marks a constant over kT/h, about 10¹³ s⁻¹, where this theory fails and no spread is given. A reaction's rate is how fast an unreacted site is converted for good, if that were its only reaction. A layer's group that leaves as a molecule counts as lost only once it's in the gas. Tunnelling, other conformers and a weakly bound molecule's free gliding are left out, so the spread isn't the whole error. These are single steps on an ideal face, and not rates of growth.", "celsius": [150, 250, 350, 450], "reactions": [{"equation": "C₈H₁₁O₃Si* + H* → C₈H₁₂O₃Si", "vibrations": "calculated", "over_its_transition_state": {"log10_prefactor_per_second_at_250_C": 13.0, "arrhenius_activation_energy_eV_at_250_C": {"r²SCAN+rVV10": 0.56, "rev-vdW-DF2": 0.47, "optB88-vdW": 0.49, "HSE06-D3(BJ)": 0.59, "ωB97M-V": 0.62}, "log10_rate_constant_per_second": {"r²SCAN+rVV10": [6.3, 7.6, 8.4, 9.1], "rev-vdW-DF2": [7.3, 8.4, 9.1, 9.7], "optB88-vdW": [7.1, 8.2, 9.0, 9.5], "HSE06-D3(BJ)": [5.9, 7.3, 8.2, 8.8], "ωB97M-V": [5.5, 7.0, 7.9, 8.6], "spread": [1.8, 1.4, 1.2, 1.1]}}, "log10_reverse_rate_constant_per_second": {"r²SCAN+rVV10": ["at once", 12.9, 12.8, 12.7], "rev-vdW-DF2": [12.9, 12.8, 12.8, 12.7], "optB88-vdW": [12.7, 12.7, 12.6, 12.6], "HSE06-D3(BJ)": [12.9, 12.8, 12.8, 12.7], "ωB97M-V": [12.5, 12.5, 12.5, 12.5], "spread": [null, 0.4, 0.3, 0.2]}, "desorption_of_its_by_product": {"log10_prefactor_per_second_at_250_C": 20.2, "arrhenius_activation_energy_eV_at_250_C": {"r²SCAN+rVV10": 1.33, "rev-vdW-DF2": 1.18, "optB88-vdW": 1.54, "HSE06-D3(BJ)": 1.46, "ωB97M-V": 1.37}, "log10_rate_constant_per_second": {"r²SCAN+rVV10": [4.3, 7.3, 9.4, 10.8], "rev-vdW-DF2": [6.1, 8.8, 10.6, 11.9], "optB88-vdW": [1.8, 5.3, 7.7, 9.4], "HSE06-D3(BJ)": [2.8, 6.1, 8.4, 10.0], "ωB97M-V": [3.8, 7.0, 9.1, 10.6], "spread": [4.3, 3.5, 2.9, 2.5]}}, "log10_rate_per_site_per_second_if_it_were_the_only_reaction": {"r²SCAN+rVV10": [-2.4, 2.0, 5.0, 7.1], "rev-vdW-DF2": [0.6, 4.4, 7.0, 8.8], "optB88-vdW": [-3.9, 0.8, 4.0, 6.3], "HSE06-D3(BJ)": [-4.2, 0.6, 3.8, 6.1], "ωB97M-V": [-3.1, 1.5, 4.5, 6.7], "spread": [4.8, 3.8, 3.2, 2.7]}}, {"equation": "C₈H₁₁O₂Si* + H* → C₆H₆ + C₂H₆O₂Si*", "vibrations": "calculated and estimated", "over_its_transition_state": {"log10_prefactor_per_second_at_250_C": 12.7, "log10_rate_constant_per_second": {"r²SCAN+rVV10": [-4.6, -1.3, 0.9, 2.6], "rev-vdW-DF2": [-4.0, -0.8, 1.4, 2.9], "optB88-vdW": [-3.1, -0.1, 2.0, 3.4], "HSE06-D3(BJ)": [-6.8, -3.1, -0.6, 1.3], "ωB97M-V": [-4.4, -1.2, 1.1, 2.7], "spread": [3.7, 3.0, 2.6, 2.1]}}, "log10_rate_per_site_per_second_if_it_were_the_only_reaction": {"r²SCAN+rVV10": [-4.6, -1.3, 0.9, 2.6], "rev-vdW-DF2": [-4.0, -0.8, 1.4, 2.9], "optB88-vdW": [-3.1, -0.1, 2.0, 3.4], "HSE06-D3(BJ)": [-6.8, -3.1, -0.6, 1.3], "ωB97M-V": [-4.4, -1.2, 1.1, 2.7], "spread": [3.7, 3.0, 2.6, 2.1]}}]}, "run_times": ["r²SCAN+rVV10 relaxation, with the learned potential PET-MAD choosing the steps, 3 runs (129 to 153 atoms): 88 to 238 s each on 16 vCPUs (AMD EPYC, Intel Xeon).", "r²SCAN+rVV10 single point, with a search for lower electronic states, 11 runs (129 to 153 atoms): 82 to 238 s each on 16 vCPUs (AMD EPYC, Intel Xeon).", "search for the step's paths with the learned potential PET-MAD and D3(BJ), 2 runs (153 atoms): 2,793 to 12,845 s each on 32 vCPUs (AMD EPYC).", "r²SCAN+rVV10 search for saddles and their ends in the DFT code, with the learned potential PET-MAD choosing the steps, 2 runs (153 atoms): 513 to 1,735 s each on 16 vCPUs (AMD EPYC).", "r²SCAN+rVV10 relaxation of a molecule in the DFT code, with the learned potential PET-MAD choosing the steps, 2 runs (12 to 24 atoms): 51 to 74 s each on 8 vCPUs (Intel Xeon).", "r²SCAN+rVV10 single point of a molecule in the DFT code, with a search for lower electronic states, 2 runs (12 to 24 atoms): 80 to 141 s each on 8 vCPUs (Intel Xeon).", "rev-vdW-DF2 single point of a molecule in the DFT code, with a search for lower electronic states, 2 runs (12 to 24 atoms): 41 to 57 s each on 8 vCPUs (Intel Xeon).", "optB88-vdW single point of a molecule in the DFT code, with a search for lower electronic states, 2 runs (12 to 24 atoms): 39 to 53 s each on 8 vCPUs (Intel Xeon).", "HSE06-D3(BJ) single point of a molecule in the DFT code, with a search for lower electronic states (12 atoms): 47 s on 8 vCPUs (Intel Xeon).", "ωB97M-V single point of a molecule in the DFT code, with a search for lower electronic states (12 atoms): 95 s on 8 vCPUs (Intel Xeon).", "rev-vdW-DF2 single point, with a search for lower electronic states (153 atoms): 86 s on 16 vCPUs (Intel Xeon).", "optB88-vdW single point, with a search for lower electronic states (153 atoms): 157 s on 16 vCPUs (Intel Xeon).", "HSE06-D3(BJ) single point, with a search for lower electronic states (153 atoms): 161 s on 16 vCPUs (AMD EPYC).", "ωB97M-V single point, with a search for lower electronic states (153 atoms): 1,181 s on 16 vCPUs (Intel Xeon).", "rev-vdW-DF2 single points on 3 structures in the DFT code, with a search for lower electronic states, 2 runs (153 atoms): 137 to 306 s each on 16 vCPUs (Intel Xeon).", "optB88-vdW single points on 3 structures in the DFT code, with a search for lower electronic states, 2 runs (153 atoms): 134 to 144 s each on 16 vCPUs (AMD EPYC).", "HSE06-D3(BJ) single points on 3 structures in the DFT code, with a search for lower electronic states, 2 runs (153 atoms): 455 to 1,207 s each on 16 vCPUs (AMD EPYC, Intel Xeon).", "ωB97M-V single points on 3 structures in the DFT code, with a search for lower electronic states, 2 runs (153 atoms): 1,523 to 3,847 s each on 16 vCPUs (AMD EPYC, Intel Xeon).", "HSE06-D3(BJ) single point of a molecule in the DFT code, with a search for lower electronic states (24 atoms): 148 s on 16 vCPUs (Intel Xeon).", "ωB97M-V single point of a molecule in the DFT code, with a search for lower electronic states (24 atoms): 85 s on 16 vCPUs (AMD EPYC).", "r²SCAN+rVV10 force constants by finite differences in the DFT code, 15 runs (129 to 153 atoms): 152 to 2,937 s each on 16 vCPUs (AMD EPYC, Intel Xeon).", "r²SCAN+rVV10 force constants by finite differences in the DFT code (24 atoms): 958 s on 8 vCPUs (AMD EPYC)."]}